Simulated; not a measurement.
{"formula": "Sr3EuRhO6", "space_group": "R-3c", "property": "Raman spectrum", "method": {"name": "harmonic modes at Γ, from force constants by displacements in r²SCAN", "program": "The DFT code, with our own scripts for the modes and their symmetries", "known_error": "In our tests on 11 magnets with a gap, ten of them with a U, half of 62 measured Raman lines were met within 1.2%, and nine in ten within 3.8%."}, "notes": ["Only a few kinds of bond are examined in naming a mode's motion, so it may also stretch others.", "Scattering by magnons is left out.", "The remaining notes are on the crystal's structure and ground state.", "r²SCAN puts Eu's filled 4f levels too high, which narrows the gap of a compound of divalent Eu or closes it, and its volume can be 5% too small. It also binds trivalent Eu too weakly, by about 0.6 eV for each Eu atom beyond its usual error, in our test against measurement.", "Beside the open 4f shell of trivalent Ce, Eu or Yb, the gap in r²SCAN usually opens at the 4f levels, and was 4 to 8 times too narrow in our tests on five oxides.", "r²SCAN can choose the wrong magnetic order, or give one to a crystal that really has none."], "caution": "The crystal's structure or ground state is in some doubt; see the notes after the results.", "structure": {"cell": {"a": 9.801, "c": 11.447}, "sites": [["Sr", "18e", 0.3695, 0, 0.25], ["Eu", "6a", 0, 0, 0.25], ["Rh", "6b", 0, 0, 0], ["O", "36f", 0.0247, 0.1819, 0.392]], "relaxed_in": "r²SCAN", "starting_structure": "a calculated one from the Materials Project"}, "values": {"lines_allowed_by_symmetry": 14, "strongest_line_cm-1": null, "strongest_line_percent_of_area": null, "strongest_line_efficiency_1e-9_per_cm_per_sr": null, "total_efficiency_1e-9_per_cm_per_sr": null, "lines": [{"frequency_cm-1": 89, "symmetry": "Eg", "kinetic_energy_and_motion": "Eu 69%, Sr 21%"}, {"frequency_cm-1": 116, "symmetry": "A1g", "kinetic_energy_and_motion": "Sr 100%"}, {"frequency_cm-1": 118, "symmetry": "Eg", "kinetic_energy_and_motion": "Sr 96%"}, {"frequency_cm-1": 153, "symmetry": "Eg", "kinetic_energy_and_motion": "Sr 95%"}, {"frequency_cm-1": 194, "symmetry": "Eg", "kinetic_energy_and_motion": "Sr 85%"}, {"frequency_cm-1": 218, "symmetry": "A1g", "kinetic_energy_and_motion": "O 100%; turns RhO₆ groups"}, {"frequency_cm-1": 255, "symmetry": "Eg", "kinetic_energy_and_motion": "O 96%"}, {"frequency_cm-1": 292, "symmetry": "Eg", "kinetic_energy_and_motion": "O 93%; turns RhO₆ groups"}, {"frequency_cm-1": 359, "symmetry": "Eg", "kinetic_energy_and_motion": "O 95%; bends RhO₆ groups"}, {"frequency_cm-1": 376, "symmetry": "Eg", "kinetic_energy_and_motion": "O 100%; bends RhO₆ groups"}, {"frequency_cm-1": 445, "symmetry": "A1g", "kinetic_energy_and_motion": "O 100%; bends RhO₆ groups"}, {"frequency_cm-1": 491, "symmetry": "Eg", "kinetic_energy_and_motion": "O 100%; stretches Rh–O antisymmetrically"}, {"frequency_cm-1": 519, "symmetry": "Eg", "kinetic_energy_and_motion": "O 99%; stretches Rh–O antisymmetrically"}, {"frequency_cm-1": 565, "symmetry": "A1g", "kinetic_energy_and_motion": "O 100%; stretches Rh–O symmetrically"}], "optical_modes_by_where_symmetry_allows_them": {"Raman": "4A1g + 10Eg", "infrared": "6A2u + 11Eu", "neither Raman nor infrared": "5A1u + 6A2g"}}, "ground_state": {"method": "r²SCAN", "program": "dft", "energy_above_hull_meV_per_atom": 0, "magnetic_order": "antiferromagnetic"}, "notes_on_the_results": {"notes": ["The lines' areas aren't calculated. The DFT code gives a magnet's only in a GGA, and in PBEsol without a U this one has no gap, or almost none.", "A separate calculation of its harmonic spectrum, by frozen waves, found no imaginary mode at its own wavevectors.", "The remaining notes are on the crystal's structure and ground state.", "Its Eu has a moment of about 6 μB, which marks it as trivalent, or nearly so. The real trivalent ion has no moment in its ground state, since its orbital moment, which is left out here, cancels its spin. r²SCAN also puts its one empty majority-spin 4f level at or just above the Fermi level, which closes any real gap or makes it far too narrow."]}, "run_times": {"this_property": ["r²SCAN finite-difference Γ-point phonons with their ground state (22 atoms, 128 k-points, spin-polarised): 26 min on 16 vCPUs (Intel Xeon).", "PBEsol single point (22 atoms, 32 k-points, spin-polarised): 23 s on 4 vCPUs (Intel Xeon).", "Together these used 6.9 vCPU-hours."]}}